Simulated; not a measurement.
{"formula": "K2ScPaSe4", "space_group": "P2/m", "property": "plasma frequency and Fermi velocity", "method": {"name": "r²SCAN+rVV10", "program": "The DFT code and BoltzTraP2 26.3.1", "known_error": "In our tests on 28 metals, its plasma frequencies missed the measured ones by 13% in the median and were mostly too high, most of all in the magnets Fe and FeSn, at 1.7 and 2.6 times the measured."}, "notes": ["BoltzTraP2 interpolated the bands from 360 irreducible k-points. The sums over the Fermi surface are at 300 K, without spin–orbit coupling. The plasma frequency is Drude's, unscreened. All electrons are taken to have one mean free path λ, which isn't calculated. Correlations that make electrons heavier are left out.", "In reality an actinide's 5f bands are much changed by spin–orbit coupling and by correlation, which are left out, so these figures are only a rough guide wherever those bands reach the Fermi level.", "These are the figures of the magnetic order that is given, and can change much with that order.", "The remaining notes are on the crystal's structure and ground state.", "Few compounds of Pa have been made, so a missing competing phase is likelier than usual.", "A partly filled 5f shell has several states in r²SCAN, and a calculation can end in one that is up to 0.1 eV per atom above the lowest, with another gap and another ranking of the magnetic orders.", "r²SCAN puts the filled 5f levels of protactinium too high and the empty ones too low, which can close a gap.", "r²SCAN+rVV10 can give a metal moments that are too large, or that the real one lacks, and can choose the wrong order."], "caution": "Some of these results are doubtful; see the notes after them.", "values": {"plasma_frequency_eV": 1.08, "rms_fermi_velocity_1e5_m_per_s": 1.87, "resistivity_times_mean_free_path_1e-16_ohm_m2": 81.6, "lowest_plasma_frequency_eV": 0.13, "highest_plasma_frequency_eV": 1.54, "resistivity_times_mean_free_path_along_best_axis_1e-16_ohm_m2": 43.0, "resistivity_times_mean_free_path_along_worst_axis_1e-16_ohm_m2": null}, "structure": {"cell": {"a": 7.093, "b": 4.043, "c": 7.982, "beta": 106.68}, "sites": [["K", "1a", 0, 0, 0], ["K", "1e", 0.5, 0.5, 0], ["Sc", "1f", 0, 0.5, 0.5], ["Pa", "1g", 0.5, 0, 0.5], ["Se", "2m", 0.2234, 0, 0.702], ["Se", "2n", 0.2493, 0.5, 0.2874]], "relaxed_in": "r²SCAN+rVV10", "starting_structure": "a calculated one from the Alexandria database"}, "ground_state": {"method": "r²SCAN+rVV10", "program": "dft", "energy_above_hull_meV_per_atom": 33, "magnetic_order": "antiferromagnetic"}, "notes_on_the_results": {"notes": ["The plasma frequency is 1.54 eV along a, 1.05 along b and 0.13 normal to the ab plane, with a root mean square of 1.08. On their own k-mesh, these sums have 0.35 states per eV and atom at the Fermi level.", "The resistivity times λ is 43.0 × 10⁻¹⁶ Ω m² along a, 75.1 along b and 4400 normal to the ab plane, with a harmonic mean of 81.6. A product of over 999 isn't given as a value, since it is only rough, and the k-mesh's noise can make it far too low.", "A plasma frequency under 0.2 eV may be mostly the k-mesh's noise.", "The remaining notes are on the crystal's structure and ground state.", "The ground state's moments on protactinium are the spins alone, without the orbital moments that spin–orbit coupling brings. The real moments on protactinium, and their order, may be quite different, or they may vanish."]}, "run_times": {"this_property": ["r²SCAN+rVV10 single point with band energies, 5 runs (16 atoms, 224 k-points, spin-polarised): from 85 s (bands at 52 k-points) to 2.4 min (bands at 320 k-points) on 16 vCPUs (Intel Xeon), summing to 9.2 min.", "BoltzTraP2, band interpolation and Boltzmann transport, 3 runs (16 atoms, 12 bands): from 2 s (52 irreducible k-points) to 3 s (360 irreducible k-points) on 4 vCPUs (AMD EPYC), summing to 7 s.", "Together these used 2.5 vCPU-hours."]}}